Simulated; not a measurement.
{"formula": "Na3NbO4", "space_group": "C2/m", "property": "large polarons", "method": {"name": "r²SCAN, by Fröhlich's model and Feynman's solution of it, from the band masses, the Born charges and the vibrations at Γ", "program": "dft", "known_error": "In our tests on six simple semiconductors and halides, the electrons' coupling lay within 20% of the value that follows from measurements in five (listed by Devreese, arXiv:cond-mat/0004497) and was half of it in CuCl (whose measured phonon we took from memory), and holes, edges of d or f bands and compounds of Pb, Bi or Po weren't tested."}, "notes": ["Masses are in electron masses, at the polar phonons' energy from each band edge, and α is the Fröhlich coupling. The model leaves out short-range forces, which can trap a carrier whatever its α.", "Here k is in the reciprocal vectors of the cell that is given.", "The remaining notes are on the crystal's structure and ground state.", "In a wide-gap oxide of Ti, V, Nb, Ta, Mo or W, the gap in r²SCAN is typically 0 to 15% below the measured edge of absorption, by our tests."], "caution": "Some of these results are doubtful; see the notes after them.", "structure": {"cell": {"a": 11.077, "b": 12.959, "c": 5.717, "beta": 109.3}, "sites": [["Na", "2a", 0, 0, 0], ["Na", "2b", 0, 0.5, 0], ["Na", "4f", 0.25, 0.25, 0.5], ["Na", "4g", 0, 0.2408, 0], ["Na", "4h", 0, 0.124, 0.5], ["Na", "8j", 0.2456, 0.3734, 0.0203], ["Nb", "4h", 0, 0.3662, 0.5], ["Nb", "4i", 0.2388, 0, 0.47], ["O", "4i", 0.1546, 0, 0.7074], ["O", "4i", 0.3872, 0, 0.3016], ["O", "8j", 0.1042, 0.271, 0.7258], ["O", "8j", 0.1202, 0.3881, 0.3092], ["O", "8j", 0.1455, 0.1082, 0.2682]], "relaxed_in": "r²SCAN", "starting_structure": "a measured one from the Crystallography Open Database"}, "values": {"electron_frohlich_coupling": 7.37, "electron_polaron_binding_meV": null, "electron_polaron_mass_m_e": null, "hole_frohlich_coupling": 15.6, "hole_polaron_binding_meV": null, "hole_polaron_mass_m_e": null, "mean_longitudinal_polar_phonon_meV": 54}, "ground_state": {"method": "r²SCAN", "program": "dft", "energy_above_hull_meV_per_atom": 0, "magnetic_order": "none"}, "notes_on_the_results": {"notes": ["ε∞ is 3.20 and ε₀ is 13.2, and 1/ε∞ − 1/ε₀, as a mean over directions, is 0.236. The longitudinal polar modes that screen most lie between 17 and 95 meV. One mean stands for them only roughly.", "Electrons, at a point near k = (0.8, 0, −0.33): the conductivity mass is 2.8, and α uses ⟨√m⟩² = 3.2. Summed over the polar modes, α is 7.37, and with a mean phonon of 52 meV the length √(ħ/2mω) is 4.7 Å. The polaron is bound by 454 meV, and its mass is 130. With the band's anisotropy, the coupling is taken to add to the polaron's mass as α = 8.50 would in a round band. By direction and band, the masses run from about 1.6 to 9.5 or more, so one mass stands for them only roughly. The polaron's binding and mass count as no value, since so strongly coupled a carrier may well trap itself and hop, which a large polaron's model doesn't describe.", "Holes, at the zone-boundary point k = (0, 1, 0): the conductivity mass is 8.2, and α uses ⟨√m⟩² = 16. Summed over the polar modes, α is 15.62, and with a mean phonon of 55 meV the length √(ħ/2mω) is 2.1 Å. The polaron is bound by 1580 meV, and its mass is 19000. With the band's anisotropy, the coupling is taken to add to the polaron's mass as α = 19.06 would in a round band. By direction and band, the masses run from about 4.7 to 73 or more, so one mass stands for them only roughly. The polaron's binding and mass count as no value, since so strongly coupled a carrier may well trap itself and hop, which a large polaron's model doesn't describe."]}, "run_times": {"this_property": ["r²SCAN DFPT Γ-point phonons, permittivity and Born charges with their ground state (32 atoms, 32 k-points, further k-points of its own for the field's response): 3.4 min on 16 vCPUs (Intel Xeon).", "r²SCAN single point with band energies, 4 runs (32 atoms, 32 k-points): from 14 s (bands at 15 k-points) to 30 s (bands at 197 k-points) on 16 vCPUs (Intel Xeon), summing to 84 s.", "r²SCAN single point with band energies (32 atoms, 32 k-points, bands at 1 k-point): 13 s on 4 vCPUs (Intel Xeon).", "Together these used 78 vCPU-minutes."]}}